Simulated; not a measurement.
{"material": "amorphous Sb₂₇Sn₈Se₆₅", "nominal_atomic_percent": {"Sb": 27.0, "Se": 65.0, "Sn": 8.0}, "how_its_cells_were_made": "A learned potential (a NEP) cooled 6 melts of about 100 atoms (starting temperature 1200 K) at 0.7 K/ps, under 0.3 GPa, and another, PET-MAD, annealed them. VASP, in r²SCAN+rVV10 without spin, then relaxed each glass's atoms and volume at 0 K. The melts were cooled under a load, which was chosen to bring six trial glasses near their measured densities. So fast a quench leaves more disorder than a real glass has, and the composition may really crystallise or unmix.", "cells": 6, "density": {"method": "The volume that VASP's r²SCAN+rVV10 gave after the learned potential's quench.", "known_error": "It was about 4% under the measured density in 32 chalcogenide glasses and films.", "g_per_cm3": 5.15}, "thermal_conductivity": {"method": "Calculated by the harmonic theory of Allen and Feldman, in r²SCAN+rVV10 without spin, by our plane-wave PAW DFT code. That relaxed each cell's atoms again at its volume, to 0.003 eV/Å, and found its force constants by perturbation theory, at 300 eV and Γ. They were interpolated to 4×4×4 wavevectors, with the long-ranged forces of the Born charges. Those forces are left out in cells 1, 3 and 5, where the filled and empty levels at that k-point, which may be a defect's, lie within 0.5 eV, and the levels there are smeared by 0.05 eV. A mode's diffusivity sums its couplings to the others by the heat flux, and we gave that sum's delta function a Gaussian's standard deviation of 0.33 to 0.37 meV, which is four spacings of the lower half of the modes. The modes have Bose–Einstein statistics, and the structure is frozen at every temperature. Anharmonicity, the long free paths of sound waves, any electrons' heat and a film's interfaces are left out.", "known_error": "It usually reads low, and it failed its check on changes. For about 35 chalcogenide glasses and films at room temperature, it gave a median of about 0.75 of the measured value, and 0.6 to 1.15 for eight in ten. Most bulk selenides read about 0.7, as did Ge₂Sb₂Te₅, the best-measured film, while one laboratory's films and two Te-rich glasses mostly read high. It followed the changes among bulk Ge–Ga–Se glasses, but among like tellurides it did worse than assuming none. Other temperatures are unchecked, and many such glasses soften or crystallise below 600 K.", "numerical_tests": "In tests on about ten chalcogenide cells, another k-point moved the value at 300 K by up to 4%, and the recommended 500 eV by about 1% at most. Leaving out the Born charges' forces lowered it by 2 to 6%. VASP's force constants, with our own sum, gave 7% more in one cell. Twice the atoms moved GeSe₂'s by −1 ± 3%.", "cautions": ["Some of these results are doubtful; see the notes after them."], "at_300_k_w_per_m_k": 0.172, "its_standard_error_over_the_cells": 0.004, "by_cell_at_300_k_w_per_m_k": {"1": 0.178, "2": 0.175, "3": 0.159, "4": 0.166, "5": 0.183, "6": 0.173}, "thermal_diffusivity_at_300_k_mm2_per_s": 0.13, "by_temperature_w_per_m_k": {"100 K": 0.154, "150 K": 0.165, "200 K": 0.169, "250 K": 0.171, "300 K": 0.172, "400 K": 0.174, "500 K": 0.174, "600 K": 0.174}, "notes_on_the_results": {"cautions": ["In cell 6, some interpolated modes away from Γ are imaginary, and are left out."]}}, "minimum_thermal_conductivity": {"method": "Cahill and Pohl's formula, for comparison, with the speeds of sound from Voigt's averages of VASP's r²SCAN+rVV10 elastic constants. For those a learned potential proposed how the ions follow a strain.", "known_error": "It reads high. For about 35 chalcogenides, the value at 300 K was a median 1.3 times the measured one, and 1.1 to 2.1 for eight in ten. Such cells' Young's moduli average about 14% under the measured ones, so the speeds are probably a little low.", "longitudinal_and_transverse_speeds_km_per_s": [2.29, 1.21], "at_300_k_w_per_m_k": 0.27, "at_high_temperature_w_per_m_k": 0.27}, "thermodynamics": {"method": "Our harmonic sums over the same r²SCAN+rVV10 modes of our DFT code, at constant volume.", "known_error": "They weren't checked against measurements. They leave out anharmonicity, expansion, the glass transition and the configurational entropy.", "heat_capacity_j_per_g_k": {"100 K": 0.203, "150 K": 0.233, "200 K": 0.246, "250 K": 0.253, "300 K": 0.257, "400 K": 0.261, "500 K": 0.263, "600 K": 0.264}, "vibrational_entropy_at_300_k_j_per_k_and_mole_of_atoms": 44.5, "zero_point_energy_mev_per_atom": 22.3}, "vibrations": {"method": "Our sums over the same harmonic r²SCAN+rVV10 modes and Allen–Feldman diffusivities of our DFT code, with the cells pooled. A participation ratio is 1 where all atoms share a mode's energy equally.", "known_error": "They weren't checked against measurements. In four cells of various glasses, VASP's wavenumbers agreed within about 5 cm⁻¹ (root mean square). So small a cell describes the lowest band poorly, and overstates a localised mode's participation ratio.", "columns": ["per cent of the modes", "their mean diffusivity in mm²/s", "per cent of the conductivity at 300 K", "their mean participation ratio at Γ", "per cent of the infrared intensity at Γ, by the Born charges of cells 2, 4 and 6"], "by_wavenumber_per_cm": {"0 to 20": [2.7, 0.508, 10.9, 0.43, 0.5], "20 to 40": [9.3, 0.29, 21.4, 0.48, 2.4], "40 to 60": [12.4, 0.2, 19.7, 0.48, 4.6], "60 to 80": [12.3, 0.155, 15.0, 0.45, 6.6], "80 to 100": [10.9, 0.122, 10.4, 0.4, 9.0], "100 to 120": [8.3, 0.091, 5.9, 0.32, 8.6], "120 to 140": [5.2, 0.062, 2.5, 0.21, 8.4], "140 to 160": [5.4, 0.055, 2.3, 0.17, 10.5], "160 to 180": [7.6, 0.064, 3.6, 0.22, 21.0], "180 to 200": [8.7, 0.063, 4.0, 0.25, 12.5], "200 to 220": [8.7, 0.05, 3.2, 0.23, 9.0], "220 to 240": [5.7, 0.027, 1.1, 0.15, 5.3], "240 to 260": [1.9, 0.004, 0.1, 0.04, 1.5], "260 to 280": [0.8, 0.0, 0.0, 0.02, 0.1], "280 to 300": [0.1, 0.0, 0.0, 0.02, 0.0]}}, "run_times": ["r²SCAN+rVV10 relaxation, perturbation theory and Allen–Feldman sums in our DFT code, 3 runs (97 atoms): 789 to 851 s each on 16 vCPUs (AMD EPYC).", "r²SCAN+rVV10 relaxation, perturbation theory with a field and Allen–Feldman sums in our DFT code, 3 runs (103 atoms): 1,081 to 1,448 s each on 16 vCPUs (AMD EPYC)."]}